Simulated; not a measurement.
{"formula": "Pd", "space_group": "P6_3/mmc", "property": "magnetic ground state among collinear orders", "method": {"name": "r²SCAN", "program": "dft", "known_error": "On metals with no moment on V to Ni or in an f shell in our tests, it told rightly whether a magnet has a net moment or is an antiferromagnet in 4 of 7, gave moments to 7 of 18 that have no magnetic order, and made weak magnets' moments several times too large. Its competing phases and elements may have used any of our builds. Put on one zero, their energies agreed within 0.13 meV per atom in nine of ten, but about one magnetic run in fifty ended in another state."}, "notes": ["The moments are spins alone, and a site's is that within a sphere whose radius is about 0.4 of its atom's shortest bond."], "caution": "Some of these results are doubtful; see the notes after them.", "values": {"magnetic_order": "ferromagnetic", "kind_of_order_is_decided_in_this_method": true, "net_moment_μB_per_formula_unit": 0.42, "magnetisation_T": 0.33, "site_moments_μB": {"Pd": 0.44}, "spin_polarisation_at_fermi_level_percent": -81, "list_of_orders": [{"order": "parallel spins", "energy_meV_per_magnetic_atom": 0}, {"order": "no moments", "energy_meV_per_magnetic_atom": 16.2}]}, "structure": {"cell": {"a": 2.749, "c": 4.594}, "sites": [["Pd", "2c", "1/3", "2/3", 0.25]], "relaxed_in": "r²SCAN", "starting_structure": "a calculated one from the Open Quantum Materials Database"}, "ground_state": {"method": "r²SCAN", "program": "dft", "energy_above_hull_meV_per_atom": 33}, "notes_on_the_results": {"notes": ["By their coarse meshes of k-points, the list's energies can be several meV off.", "The polarisation is averaged over about 0.1 eV, and is negative since it favours the minority spin.", "The crystal's relaxation began in space group Cmcm with 2 atoms in the primitive cell, and ended within 0.03 Å of the higher symmetry of space group P6_3/mmc.", "Another structure of this formula, a measured one (COD 9008478) in space group Fm-3m, lies 33 meV per atom below the crystal.", "DFT often gives a metal weak moments that the real one lacks, so this one's may not be real.", "This is the lowest state found from nine collinear starts. The list's distances and energies, per Pd, are from rougher runs with fewer k-points, on the structure relaxed from parallel spins. With the two compared states relaxed and with the full k-points, the best other state lies 15.8 meV per Pd higher."]}}